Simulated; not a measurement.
{"formula": "Sc5ZnAl4", "space_group": "P4/mmm", "property": "electric field gradients and quadrupole couplings", "method": {"name": "r²SCAN", "program": "dft", "known_error": "In our tests on 74 crystals, 83 quadrupole couplings of various elements lay typically 10% from the measured ones, and within 25% four times in five, though small ones can be far off."}, "notes": ["The gradients are for atoms at rest. Vzz is the tensor's principal value of largest size. A coupling is the size of eQVzz/h, for the isotope's tabulated quadrupole moment Q (Stone, IAEA, INDC(NDS)-0833, 2021). A site's number counts its element's sites in the structure's order."], "caution": "Some of these results are doubtful; see the notes after them.", "values": {"sites": {"Sc1": {"Vzz_1e21_V_per_m2": 0.17, "asymmetry": 0.0, "isotope": "45Sc", "quadrupole_coupling_size_MHz": 0.926, "highest_NQR_line_MHz": 0.199}, "Sc2": {"Vzz_1e21_V_per_m2": -0.06, "asymmetry": 0.0, "isotope": "45Sc", "quadrupole_coupling_size_MHz": 0.306, "highest_NQR_line_MHz": 0.066}, "Sc3": {"Vzz_1e21_V_per_m2": 0.06, "asymmetry": 0.0, "isotope": "45Sc", "quadrupole_coupling_size_MHz": 0.299, "highest_NQR_line_MHz": 0.064}, "Zn": {"Vzz_1e21_V_per_m2": 1.23, "asymmetry": 0.0, "isotope": "67Zn", "quadrupole_coupling_size_MHz": 3.63, "highest_NQR_line_MHz": 1.09}, "Al1": {"Vzz_1e21_V_per_m2": -0.03}, "Al2": {"Vzz_1e21_V_per_m2": -0.46, "asymmetry": 0.0, "Vzz_axis": "along c", "isotope": "27Al", "quadrupole_coupling_size_MHz": 1.62, "highest_NQR_line_MHz": 0.485}}}, "structure": {"cell": {"a": 3.352, "c": 16.939}, "sites": [["Sc", "1a", 0, 0, 0], ["Sc", "2g", 0, 0, 0.2004], ["Sc", "2g", 0, 0, 0.4036], ["Zn", "1d", 0.5, 0.5, 0.5], ["Al", "2h", 0.5, 0.5, 0.1], ["Al", "2h", 0.5, 0.5, 0.3021]], "relaxed_in": "r²SCAN", "starting_structure": "a calculated one from the Alexandria database"}, "ground_state": {"method": "r²SCAN", "program": "dft", "energy_above_hull_meV_per_atom": 3, "magnetic_order": "none"}, "notes_on_the_results": {"notes": ["By Löwdin's projections, Al1's p orbital along the axis of Vzz holds 0.84 electrons, and the two across it 0.83 each on average; Al2's p orbital along the axis of Vzz holds 0.94 electrons, and the two across it 0.84 each on average. These counts move charge from anions to cations, so they compare only between sites with like neighbours, and to about 0.03 electron. In our tests an imbalance of under 0.2 electron followed the gradient poorly.", "At Sc1, Sc2, Sc3 and Zn, a coarser mesh of k-points may change the gradient by up to a quarter, or by 0.04 × 10²¹ V/m² where it is small.", "At Al1 the asymmetry comes out as 0.00, with Vzz along c, and 27Al's coupling and highest NQR line as 0.116 and 0.035 MHz. Only Vzz is given as a value, and it shows only that the gradient is near zero, since in a metal so small a one may be mostly the k-mesh's noise."]}, "run_times": {"this_property": ["r²SCAN single point with electric field gradients (10 atoms, 2,166 k-points): 13 s on 16 vCPUs (AMD EPYC).", "r²SCAN single point with electric field gradients (10 atoms, 968 k-points): 26 s on 4 vCPUs (AMD EPYC).", "r²SCAN single point (10 atoms, 484 k-points): 17 s on 4 vCPUs (AMD EPYC).", "Together these used 6.3 vCPU-minutes."]}}